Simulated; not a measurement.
{"formula": "Ru3PtAl4", "space_group": "Pmmm", "property": "Mössbauer parameters", "of": {"nucleus": "99Ru"}, "method": {"name": "r²SCAN", "program": "dft", "known_error": "In our tests its isomer shifts missed 11 measured ones by 0.06 mm/s on average, of a range of 1.9."}, "notes": ["The parameters are for atoms at rest. Velocities are for the γ ray of 89.4 keV. The coupling is eQVzz, for the excited level's tabulated quadrupole moment Q of +231 mb (Stone, IAEA, INDC(NDS)-0833, 2021). A site's number counts its element's sites in the structure's order.", "The isomer shift is against Ru metal, from the density at the nucleus by a straight line that is fitted to the measured shifts of 11 sites. Four of those are complex ions, which we calculated in salts of our own choice. We haven't compared this nucleus's calculated couplings with measured ones.", "Spin–orbit coupling is left out, which can move the gradients at and beside Pt. In our tests it moved some heavy elements' by next to nothing, and Bi's in Bi₂Se₃ by over half.", "Where the asymmetry is near 1, the signs and Vzz's axis say little."], "caution": "Some of these results are doubtful; see the notes after them.", "structure": {"cell": {"a": 3.038, "b": 4.2, "c": 8.421}, "sites": [["Ru", "1a", 0, 0, 0], ["Ru", "2r", 0, 0.5, 0.2555], ["Pt", "1c", 0, 0, 0.5], ["Al", "1f", 0.5, 0.5, 0], ["Al", "1h", 0.5, 0.5, 0.5], ["Al", "2s", 0.5, 0, 0.2412]], "relaxed_in": "r²SCAN", "starting_structure": "a calculated one from the Alexandria database"}, "values": {"sites": {"Ru1": {"isomer_shift_mm_per_s": -0.41, "quadrupole_coupling_mm_per_s": 0.1, "Vzz_1e21_V_per_m2": 1.26, "asymmetry": 0.98}, "Ru2": {"isomer_shift_mm_per_s": -0.46, "quadrupole_coupling_mm_per_s": -0.17, "Vzz_1e21_V_per_m2": -2.18, "asymmetry": 0.04, "Vzz_axis": "along a"}}, "mean_isomer_shift_mm_per_s": -0.44}, "ground_state": {"method": "r²SCAN", "program": "dft", "energy_above_hull_meV_per_atom": 23, "magnetic_order": "none"}, "notes_on_the_results": {"notes": ["At Ru1, a coarser mesh of k-points changes the quadrupole coupling by 0.01 mm/s.", "At Ru1 the asymmetry is so near 1 that the quadrupole coupling and Vzz have no sign.", "By Löwdin's projections, Ru1's d orbitals hold 7.66 electrons, and dxy + dx²−y² − (dxz + dyz)/2 − dz² is 0.00, with z along the axis of Vzz; Ru2's d orbitals hold 7.66 electrons, and dxy + dx²−y² − (dxz + dyz)/2 − dz² is +0.01, with z along the axis of Vzz. These counts move charge from anions to cations, so they compare only between sites with like neighbours, and to about 0.03 electron. A positive imbalance makes Vzz more positive, but uneven p orbitals, which aren't counted, often outweigh it.", "The remaining notes are on the crystal's structure and ground state.", "The crystal lies 23 meV per atom above another structure of this formula, one built by analogy with a form of Sc₄Ru₃Pt, in space group R-3m."]}, "run_times": {"this_property": ["r²SCAN single point with electric field gradients, 2 runs (8 atoms): 10 s (1,650 k-points) and 18 s (3,528 k-points) on 16 vCPUs (AMD EPYC).", "r²SCAN single point (8 atoms, 800 k-points): 28 s on 4 vCPUs (AMD EPYC).", "Together these used 9.3 vCPU-minutes."]}}